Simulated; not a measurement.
{"material": "Li2RhIn", "space_group": "F-43m (216)", "method": "Plane-wave PAW DFT in our DFT code, on a perfect, fully ordered crystal, which may really be disordered, or stable only at another pressure or temperature. The main method, r²SCAN, relaxed it at 0 K within its space group, and searched its primitive cell for a lower electronic or magnetic state. Its Fermi surface is in r²SCAN, PBEsol, LAK (the meta-GGA of Lebeda, Aschebrock and Kümmel), HSE06 and r²SCAN with spin–orbit coupling, all from that structure and any moments, with no further search. Spin–orbit coupling is left out unless it's named. The interpolated bands were cut into sheets at a row of energies, for a thermal mean at 295 K, and Chambers's formula was summed over the electrons' semiclassical orbits on them, without magnetic breakdown. Except in any section on phonons, the scattering isn't calculated. Every state is assumed to have either the same mean free path λ or the same relaxation time, whose size then cancels from the weak-field Hall coefficient.", "definitions": "The Hall tensor R is that of E = (R B) × J, and is negative for electrons. Its mean is a third of its trace. The Hall density is 1/|eR|, from that mean, and counts the carriers only for a single round pocket. ρλ is the resistivity times an equal path, and its mean is that of the mean conductivity. The Hall mobility is the size of the mean R over the mean resistivity, so in an anisotropic metal it mixes directions. It's left out where the anisotropy is extreme, or puts it above the mobility for every choice of axes. The ballistic conductance is per area of the named plane. x lies along a, y in the plane of a and b, and z at right angles to both.", "tests": "Our tests, as shares of a Hall tensor's largest component (or of 0.5e-10 m³/C, if that is more), for assumed scattering: in the main method, finer meshes and sheets moved about 4,000 metals' tensors at 0 K by a median 0.3%, about one in 100 by over 10%, and the worst by 56%. Our own sum over the triangles stands in for the orbits where the usual sheets failed, where ρλ differs over tenfold between directions, or where the tensors at 0 and 295 K lie very far apart. In PBEsol, VASP with BoltzTraP2 repeated 131 cells of up to 8 atoms within a median 2.5% for equal paths and 5% for equal times, though a tenth were over about 20% off, and the worst 73%. The finer settings moved the mean transverse magnetoresistance at 100 T nm by a median 0.3% of itself and up to 20%, where it's over 0.001%. HSE06's k-mesh is twice as coarse as the others', and neither it nor the phonons' meshes were tested.", "lab_check": "Our Hall coefficients missed their lab check, which was fixed beforehand for equal paths. In 15 nonmagnetic compounds at room temperature, two of them silicides and none an aluminide, the main method's differed from the measured ones by a median 59%, with one sign wrong, and 5 of 14 elements' signs were wrong too. For equal times the compounds' differed by 57%, with no sign wrong. With the phonons' own scattering they differed by 39%, with no sign wrong, in the 14 that gave a value. Most of the measurements are of films or were read off figures, and three doubtful ones were left out. Other studies of three of our worst misses, which we looked for only afterwards, differ from those used by up to tenfold and lie nearer to ours, so these figures may overstate our errors up to twofold.", "series": ["Crystals in F-43m with 1 In, 1+1 Li and 1 X in the primitive cell: Hall coefficients", "Crystals in F-43m with 1+1 Li, 1 Rh and 1 X in the primitive cell: Hall coefficients"], "doubts": ["Some of these results are doubtful; see the notes after them."], "with_the_phonons'_scattering": {"method": "The linearised Boltzmann equation was solved at 295 K, at each functional's own 0 K lattice and without spin–orbit coupling, with harmonic phonons and their couplings from density-functional perturbation theory. It leaves out thermal expansion, anharmonicity, defects and all other scattering. The mean free path is ρλ over the resistivity, averaged over three axes.", "by_method": {"r²SCAN": {"Hall_coefficient_1e-10_m3_C": 0.8, "resistivity_uohm_cm": 8.14, "mean_free_path_nm": 13.1, "Hall_mobility_cm2_V_s": 9.8, "cell_lengths_A": [6.265, 6.265, 6.265]}, "PBEsol": {"Hall_coefficient_1e-10_m3_C": 0.707, "resistivity_uohm_cm": 7.81, "mean_free_path_nm": 13.5, "Hall_mobility_cm2_V_s": 9.1, "cell_lengths_A": [6.227, 6.227, 6.227]}, "RPBE": {"Hall_coefficient_1e-10_m3_C": 0.902, "resistivity_uohm_cm": 8.89, "mean_free_path_nm": 12.6, "Hall_mobility_cm2_V_s": 10.0, "cell_lengths_A": [6.386, 6.386, 6.386]}}, "the_resistivity's_lab_check": "This method missed its lab check. At room temperature the main method differed from the measured phonon-limited resistivities of 10 compounds by a factor of 1.6 on average (7 too low). Studies of one compound can differ by 70%. It differed from 16 less certain values, most of which include defects' resistance, by a factor of 1.9 on average (15 too low)."}, "Hall_coefficient_at_295_K_for_assumed_scattering_1e-10_m3_C": {"r²SCAN": {"equal_mean_free_paths": -0.366, "equal_relaxation_times": 0.429}, "PBEsol": {"equal_mean_free_paths": -0.377, "equal_relaxation_times": 0.403}, "LAK": {"equal_mean_free_paths": -0.333, "equal_relaxation_times": 0.326}, "HSE06": {"equal_mean_free_paths": -0.314, "equal_relaxation_times": 0.426}, "r²SCAN with spin–orbit coupling": {"equal_mean_free_paths": -0.365, "equal_relaxation_times": 0.412}}, "its_mean_for_equal_paths": {"sign": "All 5 methods with a value have it negative, though they share that assumption.", "range_across_methods_1e-10_m3_C": 0.063, "as_percent_of_their_mean_size": 18.0, "equal_times_give_the_opposite_sign_in": ["r²SCAN", "PBEsol", "LAK", "HSE06", "r²SCAN with spin–orbit coupling"]}, "by_band_in_r²SCAN_for_equal_paths": {"about": "The bands near the Fermi level, upwards in energy, but for those with next to no part. Two that a screw axis sticks together on a face of the zone count as one.", "bands": [{"percent_of_the_conductivity": 37.5, "part_of_the_mean_Hall_coefficient_1e-10_m3_C": 0.964}, {"percent_of_the_conductivity": 51.6, "part_of_the_mean_Hall_coefficient_1e-10_m3_C": -0.431}, {"percent_of_the_conductivity": 10.8, "part_of_the_mean_Hall_coefficient_1e-10_m3_C": -0.9}]}, "magnetoresistance": {"about": "The rise of the resistivity in a field, in % and to no finer than 0.001, for equal paths. It depends only on the field times the path. A mean is over fields and currents along x, y and z. These values have no lab check.", "transverse_mean": {"r²SCAN": {"100 T nm": 0.6, "1000 T nm": 21.0}, "PBEsol": {"100 T nm": 0.6, "1000 T nm": 21.0}, "LAK": {"100 T nm": 0.64, "1000 T nm": 22.0}, "HSE06": {"100 T nm": 0.65, "1000 T nm": 22.0}, "r²SCAN with spin–orbit coupling": {"100 T nm": 0.54, "1000 T nm": 21.0}}, "longitudinal_mean": {"r²SCAN": {"100 T nm": 0.21, "1000 T nm": 5.3}, "PBEsol": {"100 T nm": 0.21, "1000 T nm": 5.3}, "LAK": {"100 T nm": 0.21, "1000 T nm": 5.1}, "HSE06": {"100 T nm": 0.22, "1000 T nm": 5.3}, "r²SCAN with spin–orbit coupling": {"100 T nm": 0.17, "1000 T nm": 5.0}}}, "Fermi_surface": {"r²SCAN": {"rho_lambda_1e-16_ohm_m2": 10.7, "mean_speed_1e5_m_s": 8.44, "ballistic_conductance_1e15_S_m2": {"(001)": 0.726, "(110)": 0.683, "(111)": 0.687}}, "PBEsol": {"rho_lambda_1e-16_ohm_m2": 10.7, "mean_speed_1e5_m_s": 7.95, "ballistic_conductance_1e15_S_m2": {"(001)": 0.726, "(110)": 0.684, "(111)": 0.687}}, "LAK": {"rho_lambda_1e-16_ohm_m2": 10.5, "mean_speed_1e5_m_s": 8.6, "ballistic_conductance_1e15_S_m2": {"(001)": 0.737, "(110)": 0.694, "(111)": 0.698}}, "HSE06": {"rho_lambda_1e-16_ohm_m2": 10.6, "mean_speed_1e5_m_s": 9.68, "ballistic_conductance_1e15_S_m2": {"(001)": 0.736, "(110)": 0.688, "(111)": 0.696}}, "r²SCAN with spin–orbit coupling": {"rho_lambda_1e-16_ohm_m2": 10.7, "mean_speed_1e5_m_s": 8.34, "ballistic_conductance_1e15_S_m2": {"(001)": 0.722, "(110)": 0.68, "(111)": 0.684}}}, "at_0_K": {"Hall_coefficient_1e-10_m3_C": {"r²SCAN": {"equal_mean_free_paths": -0.366, "equal_relaxation_times": 0.43}}, "largest_change_of_a_component_with_finer_meshes_and_sheets_in_r²SCAN": {"equal_mean_free_paths": {"1e-10_m3_C": 0.001, "percent_of_the_largest_component": 0.3}, "equal_relaxation_times": {"1e-10_m3_C": 0.0, "percent_of_the_largest_component": 0.0}}}, "copper_calculated_likewise": {"Hall_coefficient_at_295_K_1e-10_m3_C": {"with_the_phonons'_scattering": {"r²SCAN": -0.399, "PBEsol": -0.389, "RPBE": -0.477}, "equal_mean_free_paths": {"r²SCAN": -0.357, "PBEsol": -0.358, "LAK": -0.35, "HSE06": -0.375}, "equal_relaxation_times": {"r²SCAN": -0.452, "PBEsol": -0.453, "LAK": -0.444, "HSE06": -0.472}}, "transverse_magnetoresistance_at_100_T_nm_percent": {"r²SCAN": 0.027, "PBEsol": 0.027, "LAK": 0.027, "HSE06": 0.028}}, "structure_in_r²SCAN": {"conventional_cell": {"lengths_A": [6.2653, 6.2653, 6.2653], "angles_deg": [90.0, 90.0, 90.0]}, "primitive_vectors_A": [[0.0, 3.1327, 3.1327], [3.1327, 0.0, 3.1327], [3.1327, 3.1327, 0.0]], "fractional_sites": [["Li", 0.0, 0.0, 0.0], ["Li", 0.25, 0.25, 0.25], ["Rh", 0.5, 0.5, 0.5], ["In", 0.75, 0.75, 0.75]]}, "notes_on_the_results": {"doubts": ["In HSE06 the program warned of a possible lower state, with a gap or unpaired spins, though true metals can get that warning too. None was searched for.", "The mean Hall coefficient's sign depends on the scattering: r²SCAN's for equal paths is the opposite of that for equal times and the phonons' own scattering in r²SCAN, PBEsol and RPBE, and so may be wrong.", "In r²SCAN its bands' parts of the mean Hall coefficient for equal paths nearly cancel, so unequal scattering could change even its sign."]}, "run_times": ["r²SCAN relaxation of the crystal, with a search for lower electronic states, in our DFT code (4 atoms): 41 s on 32 vCPUs (Intel Xeon).", "r²SCAN Fermi sheets at 295 K, with their orbits in a magnetic field, in our DFT code (4 atoms): 159 s on 16 vCPUs (AMD EPYC 9755).", "r²SCAN Fermi sheets at 0 K, with their orbits in a magnetic field, in our DFT code, 2 runs (4 atoms): 16 to 33 s each on 16 vCPUs (AMD EPYC, AMD EPYC 9755).", "PBEsol Fermi sheets at 295 K, with their orbits in a magnetic field, in our DFT code (4 atoms): 111 s on 16 vCPUs (Intel Xeon).", "LAK Fermi sheets at 295 K, with their orbits in a magnetic field, in our DFT code (4 atoms): 52 s on 16 vCPUs (AMD EPYC).", "HSE06 Fermi sheets at 295 K, with their orbits in a magnetic field, in our DFT code (4 atoms): 69 s on 16 vCPUs (Intel Xeon).", "r²SCAN with spin–orbit coupling Fermi sheets at 295 K, with their orbits in a magnetic field, in our DFT code (4 atoms): 111 s on 16 vCPUs (Intel Xeon).", "r²SCAN phonons and their Hall coefficient, in our DFT code (4 atoms): 413 s on 32 vCPUs (AMD EPYC).", "PBEsol relaxation of the crystal, with a search for lower electronic states, in our DFT code (4 atoms): 20 s on 32 vCPUs (Intel Xeon).", "PBEsol phonons and their Hall coefficient, in our DFT code (4 atoms): 1,080 s on 32 vCPUs (Intel Xeon).", "RPBE relaxation of the crystal, with a search for lower electronic states, in our DFT code (4 atoms): 22 s on 32 vCPUs (Intel Xeon).", "RPBE phonons and their Hall coefficient, in our DFT code (4 atoms): 427 s on 32 vCPUs (Intel Xeon)."]}